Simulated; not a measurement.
{"formula": "CrNi3Ir", "space_group": "P2_1/m", "property": "Mössbauer parameters", "of": {"nucleus": "193Ir"}, "method": {"name": "r²SCAN", "program": "dft", "known_error": "These runs use the DFT code's usual PAW data, as the ground state did."}, "notes": ["The hyperfine field rests on the calculated magnetic order, leaves out its orbital and dipolar parts, which can be as large, and isn't given as a value. It has hardly been tested at this nucleus, and may be several times off.", "Spin–orbit coupling is left out, which can move the gradients at and beside Ir. In our tests it moved some heavy elements' by next to nothing, and Bi's in Bi₂Se₃ by over half.", "The gradients are those of the magnetic state, whose order, uneven filling of the orbitals or slight distortion can give a site a gradient or an asymmetry that the structure's symmetry forbids.", "The remaining notes are on the crystal's structure and ground state.", "r²SCAN puts the magnetic metals Cr, Fe and Co too low in energy beside many of their compounds, so one that has been made can seem unstable, most of all where that element is among its competing phases.", "r²SCAN can give a metal moments that are too large, or that the real one lacks, and can choose the wrong order."], "structure": {"cell": {"a": 4.459, "b": 4.134, "c": 6.763, "beta": 109.1}, "sites": [["Cr", "2e", 0.1421, 0.25, 0.1048], ["Ni", "2e", 0.3452, 0.25, 0.5085], ["Ni", "2e", 0.5271, 0.25, 0.8986], ["Ni", "2e", 0.9275, 0.25, 0.6925], ["Ir", "2e", 0.7398, 0.25, 0.2963]], "relaxed_in": "r²SCAN", "starting_structure": "a calculated one from the Alexandria database"}, "values": {"sites": {"Ir": {"isomer_shift_mm_per_s": 1.08, "quadrupole_splitting_mm_per_s": 0.37, "Vzz_1e21_V_per_m2": 2.36, "asymmetry": 0.27, "Vzz_axis": "along its bonds to Cr and Ni", "contact_hyperfine_field_T": null}}}, "ground_state": {"method": "r²SCAN", "program": "dft", "energy_above_hull_meV_per_atom": 107, "magnetic_order": "antiferromagnetic"}, "notes_on_the_results": {"notes": ["The parameters are for atoms at rest. Velocities are for the γ ray of 73 keV. The splitting has the sign of eQVzz, for the ground level's tabulated quadrupole moment Q of +751 mb (Stone, IAEA, INDC(NDS)-0833, 2021).", "At Ir the calculation gives a contact hyperfine field of size 12.3 T.", "By Löwdin's projections in the DFT code, Ir's d orbitals hold 8.03 electrons, and dxy + dx²−y² − (dxz + dyz)/2 − dz² is −0.02, with z along the axis of Vzz. These counts move charge from anions to cations, so they compare only between sites with like neighbours, and to about 0.03 electron. A positive imbalance makes Vzz more positive, but uneven p orbitals, which aren't counted, often outweigh it.", "The isomer shift is against Ir metal, from the density at the nucleus by a straight line that is fitted to the measured shifts of 7 sites. So few sites make the known error itself unsure, and five of them are complex ions, which we calculated in salts of our own choice."]}, "run_times": {"this_property": ["r²SCAN single point with electric field gradients (20 atoms, 792 k-points, spin-polarised): 9.6 min on 16 vCPUs (Intel Xeon).", "r²SCAN single point with electric field gradients on a coarser k-mesh as a check (20 atoms, 378 k-points, spin-polarised): 2.0 min on 16 vCPUs (Intel Xeon).", "r²SCAN single point (20 atoms, 384 k-points, spin-polarised): 2.5 min on 16 vCPUs (Intel Xeon).", "Together these used 3.8 vCPU-hours."]}}